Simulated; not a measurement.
{"formula": "La3Si2O7Cl3", "space_group": "P2_1", "property": "dielectric response", "method": {"name": "r²SCAN perturbation theory, at 0 K", "program": "dft", "known_error": "In our tests against measurements, in r²SCAN, electronic permittivities of main-group and closed-shell compounds were typically 4% too high (65 crystals), and static ones under 20 were 4% off (85, mostly measured at room temperature)."}, "notes": ["The indices and the reflectance, at normal incidence, hold well below the gap and above the vibrations, and the polarisability is by Clausius and Mossotti's relation. A single permittivity is a mean over directions, and the single index and the reflectance follow from the mean electronic permittivity. The principal indices are listed lowest first, and the birefringence is their spread.", "Tensors have x along a and y in the plane of a and b, and a Born tensor is that of the atom at its site's listed position, with a row for each direction of the field. An element's sites are numbered in the structure's order.", "The listed frequencies are harmonic, at Γ and transverse, with each degenerate set given once. Stability away from Γ wasn't calculated.", "The static permittivity is for a cell that keeps its shape, so it leaves out any part from a piezoelectric strain.", "The remaining notes are on the crystal's structure and ground state.", "The gap in r²SCAN is typically 20 to 30% too narrow, by our tests."], "structure": {"cell": {"a": 5.382, "b": 12.168, "c": 7.929, "beta": 108.82}, "sites": [["La", "2a", 0.0229, 0, 0.4213], ["La", "2a", 0.2878, 0.9745, 0.9707], ["La", "2a", 0.4359, 0.2535, 0.2999], ["Si", "2a", 0.217, 0.6611, 0.9347], ["Si", "2a", 0.3903, 0.5494, 0.3156], ["O", "2a", 0.0884, 0.1226, 0.129], ["O", "2a", 0.1008, 0.5075, 0.3072], ["O", "2a", 0.2698, 0.7876, 0.9021], ["O", "2a", 0.359, 0.5935, 0.811], ["O", "2a", 0.377, 0.6219, 0.1381], ["O", "2a", 0.4125, 0.9487, 0.6966], ["O", "2a", 0.4474, 0.1112, 0.5031], ["Cl", "2a", 0.0122, 0.75, 0.4937], ["Cl", "2a", 0.1593, 0.3743, 0.9405], ["Cl", "2a", 0.4583, 0.8803, 0.3362]], "relaxed_in": "r²SCAN", "starting_structure": "a measured one from the Crystallography Open Database"}, "values": {"static_permittivity": 13.7, "electronic_permittivity": 3.59, "ionic_permittivity": 10.1, "refractive_index": 1.9, "principal_refractive_indices": [1.881, 1.894, 1.912], "birefringence": 0.03, "reflectance_below_the_gap": 0.096, "electronic_polarisability_Å3_per_formula_unit": 27.2, "static_permittivity_tensor": [[14.6, 0, -1.4], [0, 13.4, 0], [-1.4, 0, 13.2]], "electronic_permittivity_tensor": [[3.65, 0, 0.01], [0, 3.54, 0], [0.01, 0, 3.59]], "born_charges_e": [{"site": "La1", "mean": 4.2, "tensor": [[4.38, -0.07, 0.13], [-0.05, 3.97, -0.24], [0.16, -0.24, 4.26]]}, {"site": "La2", "mean": 4.17, "tensor": [[4.13, 0.02, -0.07], [0.01, 3.99, 0.48], [-0.06, 0.49, 4.4]]}, {"site": "La3", "mean": 4.18, "tensor": [[4.06, 0.4, -0.14], [0.41, 4.59, -0.2], [-0.19, -0.18, 3.91]]}, {"site": "Si1", "mean": 3.29, "tensor": [[3.08, 0.3, 0.05], [0.13, 3.54, -0.4], [0.17, -0.06, 3.25]]}, {"site": "Si2", "mean": 3.38, "tensor": [[3.38, 0.06, 0.16], [0.05, 3.01, 0.18], [-0.07, -0.08, 3.73]]}, {"site": "O1", "mean": -2.16, "tensor": [[-2.55, 0.11, -0.2], [0.12, -2.13, -0.3], [-0.24, -0.24, -1.79]]}, {"site": "O2", "mean": -2.17, "tensor": [[-2.69, -0.32, 0.03], [-0.32, -1.33, -0.21], [0.11, -0.11, -2.49]]}, {"site": "O3", "mean": -2.18, "tensor": [[-1.78, -0.18, 0.29], [-0.11, -3.21, -0.27], [0.33, -0.39, -1.53]]}, {"site": "O4", "mean": -2.23, "tensor": [[-2.19, -0.05, -0.1], [0.02, -2.36, 0.11], [-0.06, 0.03, -2.14]]}, {"site": "O5", "mean": -2.0, "tensor": [[-1.38, 0.07, 0.04], [0.13, -1.69, 0.75], [0.07, 0.74, -2.92]]}, {"site": "O6", "mean": -2.26, "tensor": [[-2.05, -0.1, 0.07], [-0.12, -2.33, 0.21], [0.12, 0.1, -2.4]]}, {"site": "O7", "mean": -2.22, "tensor": [[-2.0, -0.36, -0.19], [-0.32, -2.38, 0.87], [-0.2, 0.83, -2.28]]}, {"site": "Cl1", "mean": -1.33, "tensor": [[-1.4, -0.08, -0.07], [-0.06, -1.73, 0.28], [-0.13, 0.27, -0.87]]}, {"site": "Cl2", "mean": -1.34, "tensor": [[-1.49, 0.09, -0.07], [0.06, -1.02, 0.38], [-0.05, 0.38, -1.5]]}, {"site": "Cl3", "mean": -1.34, "tensor": [[-1.49, 0.03, 0.07], [0.04, -0.92, 0.33], [0.05, 0.35, -1.62]]}], "infrared_active_frequencies_cm-1": [60, 64, 78, 81, 83, 86, 93, 93, 103, 105, 107, 116, 118, 118, 123, 129, 135, 138, 139, 147, 149, 150, 155, 156, 164, 165, 166, 169, 175, 176, 180, 181, 183, 188, 193, 194, 198, 207, 210, 211, 213, 226, 227, 235, 243, 255, 257, 265, 269, 274, 292, 320, 322, 337, 343, 360, 360, 403, 405, 420, 422, 452, 457, 478, 489, 494, 502, 533, 534, 539, 552, 665, 668, 839, 843, 860, 877, 885, 886, 917, 919, 974, 976, 982, 1018, 1059, 1067], "permittivity_that_each_adds": [0.03, 0.01, 0.06, 0.21, 0.26, 0.0, 0.65, 0.1, 0.03, 0.37, 0.12, 0.77, 0.46, 0.34, 0.54, 0.05, 0.04, 0.42, 0.06, 0.23, 0.03, 0.67, 0.81, 0.29, 0.0, 0.42, 0.0, 0.0, 0.05, 0.05, 0.02, 0.02, 0.0, 0.12, 0.02, 0.01, 0.14, 0.09, 0.81, 0.01, 0.01, 0.04, 0.06, 0.17, 0.0, 0.0, 0.04, 0.41, 0.0, 0.09, 0.02, 0.02, 0.0, 0.01, 0.01, 0.01, 0.0, 0.0, 0.02, 0.01, 0.03, 0.0, 0.0, 0.08, 0.11, 0.0, 0.13, 0.03, 0.07, 0.01, 0.03, 0.0, 0.0, 0.02, 0.02, 0.06, 0.05, 0.0, 0.02, 0.0, 0.07, 0.02, 0.03, 0.04, 0.03, 0.01, 0.03], "other_optical_frequencies_cm-1": [], "highest_polar_longitudinal_frequency_cm-1": 1089}, "ground_state": {"method": "r²SCAN", "program": "dft", "energy_above_hull_meV_per_atom": 0, "magnetic_order": "none"}, "notes_on_the_results": {"notes": ["Of the 10.1 that the ions add to the mean permittivity, 0.81 comes from the vibration at 210 cm⁻¹ (kinetic energy 61% O, 23% La and 10% Si). The lowest vibration that adds 0.1 or more is at 81 cm⁻¹ (76% La and 15% O), and adds 0.21. The polar vibrations' mean frequency, weighted by what each adds and taken over inverse squares, is 136 cm⁻¹.", "The lowest optical vibration's kinetic energy is 73% La and 13% O, and the highest one's 80% O and 20% Si."]}, "run_times": {"this_property": ["r²SCAN DFPT Γ-point phonons, permittivity and Born charges with their ground state (30 atoms, 24 k-points, further k-points of its own for the field's response): 2.5 min on 16 vCPUs (AMD EPYC)."]}}